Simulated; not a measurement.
{"formula": "SrF2", "space_group": "Fm-3m", "property": "band gap", "method": {"name": "HSE06, without phonons or spin–orbit coupling, but for the values that name the coupling", "program": "dft"}, "structure": {"cell": {"a": 5.791}, "sites": [["Sr", "4a", 0, 0, 0], ["F", "8c", 0.25, 0.25, 0.25]], "relaxed_in": "r²SCAN", "starting_structure": "a calculated one from the Open Quantum Materials Database"}, "values": {"band_gap_eV": 9.02, "gap_type": "indirect", "valence_top_at": "X", "conduction_bottom_at": "Γ", "least_direct_gap_eV": 9.12, "least_direct_gap_at": "Γ", "band_gap_with_spin_orbit_eV": 9.02}, "ground_state": {"method": "r²SCAN", "program": "dft", "energy_above_hull_meV_per_atom": 0, "band_gap_eV": 7.6, "magnetic_order": "none"}, "notes_on_the_results": {"notes": ["Spin–orbit coupling doesn't change the gap in r²SCAN on this structure, and so is taken not to change HSE06's.", "The remaining notes are on the crystal's structure and ground state.", "The crystal's relaxation began in space group Pnnm with 6 atoms in the primitive cell, and ended within 0.03 Å of the higher symmetry of space group Fm-3m."], "on_the_method": {"known_error": "In our tests on 19 halides to which it gave over 6 eV, HSE06 was 2 eV narrower than the measured gap on average."}}, "run_times": {"this_property": ["HSE06 single point with band energies (3 atoms, 5×5×5 k-mesh, bands at 4 k-points): 2 s on 16 vCPUs (AMD EPYC).", "r²SCAN+SOC single point with band energies (3 atoms, 6×6×6 k-mesh, with a search for the band edges over many further k-points): 7 s on 4 vCPUs (Intel Xeon).", "Together these used 60 vCPU-seconds.", "Of these, the runs added for a study of the band edges with spin–orbit coupling (methods run: r²SCAN+SOC) used 28 vCPU-seconds.", "A calculation may also rest on runs that weren't added for it."]}}